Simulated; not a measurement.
{"formula": "Y2Cu3Al5", "space_group": "Ibam", "property": "Bader charges", "method": {"name": "r²SCAN, with Bader's analysis of the density", "program": "our DFT code", "known_error": "In our tests on over 100 crystals, our DFT code's and VASP's mean charges of an element differed by 0.01 e in the median, and by about 0.3 e at most, in perchlorates, where our DFT code's match a calculation with all the electrons."}, "notes": ["Sites are numbered by element in the order of the structure's list, and are given only where an element's atoms differ by 0.05 e or more.", "A Bader charge is not an oxidation state: in a salt it's usually smaller, and in an alloy it also counts how the atoms share the space.", "Our own script averages the atoms' charges, and gives any maximum of the density on a bond between two like atoms of a non-metal or metalloid to those atoms.", "Electrons between the atoms, as in an electride, count as an atom's unless the density has a maximum there."], "structure": {"cell": {"a": 10.356, "b": 11.603, "c": 5.833}, "sites": [["Y", "8j", 0.2436, 0.3686, 0], ["Cu", "4a", 0, 0, 0.25], ["Cu", "8j", 0.1275, 0.6271, 0], ["Al", "4b", 0.5, 0, 0.25], ["Al", "8g", 0, 0.2472, 0.25], ["Al", "8j", 0.145, 0.1087, 0]], "relaxed_in": "r²SCAN", "starting_structure": "a calculated one from the Alexandria database"}, "values": {"mean_charges_e": {"Y": 1.64, "Cu": -2.16, "Al": 0.64}, "charges_of_unlike_sites_e": {"Cu1": -1.49, "Cu2": -2.5, "Al1": 1.19, "Al2": 0.54, "Al3": 0.46}, "mean_basin_volumes_Å3": {"Y": 16.2, "Cu": 24.5, "Al": 13.9}}, "ground_state": {"method": "r²SCAN", "program": "our DFT code", "energy_above_hull_meV_per_atom": 27, "magnetic_order": "none"}, "run_times": {"this_property": ["Our DFT code, r²SCAN single point with Bader charges (20 atoms, 288 k-points): 14 s on 16 vCPUs (AMD EPYC)."]}}